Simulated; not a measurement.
{"formula": "Ba2In2Sb2P", "space_group": "P-1", "property": "orbital make-up of the electronic states", "method": {"name": "r²SCAN+rVV10, with Löwdin's projections of the states", "program": "our DFT code", "known_error": "In our tests on 61 crystals, our DFT code and VASP agreed within 0.05 eV on a centre and 1 point on a share nine times in ten, but another choice of orbitals often changes a share by 10 to 60% of itself, and typically moves a centre by 0.1 eV, or by 0.3 for an early metal's d and 0.7 for a metal's p."}, "notes": ["Our DFT code projects the states on free atoms' orbitals, made orthogonal by Löwdin's method, and our own script averages over energy, so counts and shares are approximate.", "A shell's centre is the mean energy of the middle 80% of its filled states, over all its element's atoms, and its marks are the means around their 10% and 90% points. Its count includes its share of the bonds, so a formally empty shell has one too.", "Energies are from the Fermi level, and states are counted down to −17 eV. A shell may have gaps between its marks, so its centre is a mean and needn't be a level. Weight in a distant band can pull a mark far out, and the centre too.", "Densities of states are of both spins, and are converged to about 5%, except beside narrow peaks and in dips. Those at the Fermi level are averaged over about 0.1 eV, so beside a steep edge they take in its tail.", "The rest of the states lies in shells that aren't named, such as most elements' outer s, or in no orbital, as between the atoms. Most metals' empty p shells aren't projected on, so their neighbours' counts and shares take in part of that weight.", "The empty d shell of Ba is projected on for the shares, and not for the counts.", "The d shell of Ba is wide enough to take in part of the neighbours' states, so its weight at the Fermi level can be too high.", "These states are calculated without spin–orbit coupling, which would split Ba 5p, In 5p and Sb 5p."], "values": {"filled_shells": {"Ba 5p": {"electrons_per_atom": 6.0, "centre_eV": -13.9, "lower_mark_eV": -14.2, "upper_mark_eV": -13.2}, "In 5s": {"electrons_per_atom": 1.3, "centre_eV": -5.45, "lower_mark_eV": -9.6, "upper_mark_eV": -1.6}, "In 5p": {"electrons_per_atom": 2.0, "centre_eV": null, "lower_mark_eV": null, "upper_mark_eV": -0.9}, "Sb 5s": {"electrons_per_atom": 1.7, "centre_eV": -9.07, "lower_mark_eV": -10.5, "upper_mark_eV": -5.1}, "Sb 5p": {"electrons_per_atom": 3.8, "centre_eV": -2.37, "lower_mark_eV": -5.4, "upper_mark_eV": -0.9}, "P 3p": {"electrons_per_atom": 4.4, "centre_eV": -2.35, "lower_mark_eV": -5.7, "upper_mark_eV": -1.4}}, "states_at_the_fermi_level_per_eV_per_atom": 0.22, "mean_states_per_eV_per_atom_in_ranges_from_the_fermi_level": {"−1.5 to 0 eV": 0.38, "−0.3 to 0 eV": 0.2, "0 to 0.3 eV": 0.26, "0 to 1.5 eV": 0.43}, "shares_at_the_fermi_level_percent": {"Sb 5p": 39, "In 5p": 22, "Ba 5d": 14, "In 5s": 10, "P 3p": 5, "Sb 5s": 5, "the rest": 5}, "states_at_the_fermi_level_per_eV_per_atom_of_its_element": {"Ba 5d": 0.11, "In 5s": 0.078, "In 5p": 0.17, "Sb 5s": 0.035, "Sb 5p": 0.3, "P 3p": 0.073}}, "structure": {"cell": {"a": 4.314, "b": 6.784, "c": 8.418, "alpha": 109.75, "beta": 91.2, "gamma": 107.04}, "sites": [["Ba", "2i", 0.4836, 0.9889, 0.7272], ["In", "2i", 0.2282, 0.4264, 0.1079], ["Sb", "2i", 0.1645, 0.4202, 0.6174], ["P", "1a", 0, 0, 0]], "relaxed_in": "r²SCAN+rVV10", "starting_structure": "a calculated one from the Alexandria database"}, "ground_state": {"method": "r²SCAN+rVV10", "program": "our DFT code", "energy_above_hull_meV_per_atom": 115, "magnetic_order": "none"}, "notes_on_the_results": {"notes": ["Part of In 5p lies far down, among the s bands, which pull its lower mark down to −10.3 eV, and can pull its centre too, which comes out at −3.85 eV, so neither is given as a value.", "Within 1.5 eV of the Fermi level the density of states, per eV and atom and averaged over about 0.1 eV, is highest (0.92) at the lower end of that range. Within 1.5 eV of the Fermi level it is lowest (0.19) at −0.20 eV."]}, "run_times": {"this_property": ["Our DFT code, r²SCAN+rVV10 single point with density of states, 2 runs (7 atoms, 270 k-points, 1,584-point k-mesh for the density of states): 71 to 91 s each on 16 vCPUs.", "Of these, the runs added for the analysis of the shells (methods run: r²SCAN+rVV10) used 19 vCPU-minutes.", "Of these, the runs added for the analysis of the Fermi level (methods run: r²SCAN+rVV10) used 24 vCPU-minutes.", "A calculation may also rest on runs that weren't added for it."]}}